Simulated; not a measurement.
{"property": "adsorption energy", "adsorbate": "Hf(OMe)4", "adsorbate_name": "tetramethoxohafnium", "adsorbate_formula": "C4H12HfO4", "surface": "TiN(111), with a full layer of O in the places of the next N, and H on one O in three", "series": ["Adsorption of compounds of Hf on TiN(111), with a full layer of O in the places of the next N, and H on one O in three, changing the ligands", "Adsorption of Hf(OMe)4 on the metals, nitrides and oxides that meet in selective deposition, changing the surface", "Adsorption of Hf(OMe)4 on TiN(111), changing how the surface is ended"], "definition": "The energy of the slab with one adsorbate, less those of the relaxed clean slab and the free adsorbate, so that a negative one means binding. It has no zero-point, thermal or spin–orbit term.", "method": "Plane-wave PAW DFT, with a dipole correction and Gaussian smearing of 0.2 eV, extrapolated to none. r²SCAN+rVV10 relaxed the slabs at a cutoff of 570 eV with a shifted 2×2 mesh, and their energies are single points with a shifted 3×3 mesh. rev-vdW-DF2 and vdW-DF2 each relaxed the lowest structure and its references again, with no search of its own (so a looser form may be lower in it) and with the slab scaled to its own lattice, at 510 eV (570 for vdW-DF2). The free adsorbate is in a box, at Γ with 0.01 eV of smearing, relaxed from a conformer that the learned potential OrbMol chose. The DFT code's cutoffs are the middle of a smooth edge, and its single points have its search for lower electronic states. The slab's runs have no spin.", "slab": "The slab was cut from the bulk crystal, with 7 atomic layers, of which 4 are Ti. The lowest 3 are held at the bulk's places. A held layer of O covers its back. Its cell has 48 Ti, 36 N, 24 O and 4 H, and one adsorbate on one side, which is 1.08 per nm².", "search": "The learned potential PET-MAD with D3 and another learned potential proposed poses from 240 starts and 48 further moves. DFT took a few steps in 10 trials, and went on to relax 5. The search was for the whole molecule, and didn't look for its reactions, whose products may lie much lower. Starts were put in contact, so a barrier may lie between the gas and a structure here.", "known_errors": "This sort of face wasn't checked against measurements. On others r²SCAN+rVV10 mostly bound small adsorbates too strongly, with mean errors of 23% for atoms, radicals and CO on bare metals, 31% for other molecules there and 41% on bare conducting compounds. Against the RPA on its own structures, on Cu, Ru, Mo and TiN, r²SCAN+rVV10 bound molecules more strongly by 0.42 eV on average (44%, in 38 cases), and atoms and radicals by 0.45 eV (12%, in 17). rev-vdW-DF2 did so by 21% and 13%. In 70 random cases, two searches that were at least as thorough as this one differed by over 0.05 eV in five (by up to 1.2 eV, or about 50%), and in a sixth only one of them found a minimum with the molecule whole. So a lower structure is missed in a few per cent or more. In 25 cases, 1.3 to 2 times the area moved the energy by 0.02 eV on average (1%), and 0.19 at most. On ten metallic faces two more held layers moved CO's and O's energies by 0.06 eV on average (2%), and by 0.13 at most.", "notes": ["The full, ordered layer is an idealised ending.", "The energies count from a single molecule, but its vapour can be largely dimers or larger clusters, from which it would bind less strongly."], "adsorption_energy_eV": {"r²SCAN+rVV10": -2.3, "rev-vdW-DF2": -2.05, "vdW-DF2": -1.72}, "agreement": "The 3 functionals agree on the sign. They span 0.58 eV, or 25% of r²SCAN+rVV10's value.", "log10_of_the_desorption_rate_per_s": {"about": "Only an estimate, which takes the binding energy for the barrier. Its prefactor of 1e16 per second is assumed, and could be off by two or three powers of ten. Each 0.1 eV of error in the energy is about another, and r²SCAN+rVV10 mostly binds too strongly, so the true rate is probably higher, and may lie outside the range. A reaction may come first.", "150 °C": {"r²SCAN+rVV10": -11, "range_over_the_functionals": [-11, -4]}, "300 °C": {"r²SCAN+rVV10": -4, "range_over_the_functionals": [-4, 1]}}, "in_r²SCAN+rVV10": {"geometry": {"about": "A bond here is a distance within 0.4 Å of the sum of two covalent radii, or 0.3 Å with H.", "binding": "Its Hf is bonded to 1 O of the surface. It accepts 3 hydrogen bonds.", "bonds_to_the_surface": {"adsorbate Hf (which had bonds to 4 O) to surface O (which had bonds to 3 Ti)": {"ang": [2.16], "bond_index_ICOBI": [0.5]}}, "hydrogen_bonds_ang": [{"surface O–H···O": 1.45}, {"surface O–H···O": 1.45}, {"surface O–H···O": 1.45}], "height_of_its_lowest_O_over_the_outermost_O_ang": 2.28, "its_most_changed_bonds_free_and_adsorbed_ang": {"Hf–O": [[1.916, 2.009], [1.916, 2.008], [1.916, 2.007], [1.916, 1.933]], "C–O": [[1.391, 1.415], [1.392, 1.415], [1.392, 1.415], [1.391, 1.39]]}, "largest_move_in_the_slab_but_for_H_ang": {"O": 0.18}, "shortest_distance_to_its_periodic_images_ang": 3.24}, "parts_of_the_energy_eV": {"straining_the_slab": 0.86, "straining_the_adsorbate": 1.14, "between_its_periodic_images_without_the_slab": -0.02, "joining_the_two_in_those_shapes": -4.28}, "rVV10's_term_within_the_whole_eV": -0.65, "bader_charges_e": {"net_on_the_adsorbate's_atoms": 0.1, "at_its_closest_bonds_before_and_after": {"adsorbate Hf (which had bonds to 4 O)": [2.65, 2.7], "surface O (which had bonds to 3 Ti)": [-1.23, -1.37]}}, "dipole_of_the_free_adsorbate_debye": 0.01, "work_function_clean_and_covered_eV": [3.53, 2.93], "other_relaxed_structures": [{"binding": "It has become C4H13HfO4 (with H from the slab, bonded to the surface's O). Within the slab 1 O–H bond opened.", "energy_from_the_same_zero_eV": -2.05}], "structure": {"about": "In Å, from the slab's nearest atom, with z along the outward normal.", "cell_ang": [[10.347, 0.0, 0.0], [-5.174, 8.961, 0.0], [0.0, 0.0, 34.0]], "adsorbate": ["Hf 2.32 -1.33 1.30", "C 4.84 0.34 2.27", "O 4.03 -0.28 1.29", "H 4.52 0.04 3.27", "H 5.88 0.06 2.12", "H 4.76 1.43 2.18", "C 2.31 -1.32 4.62", "O 2.32 -1.33 3.23", "H 3.21 -1.79 5.03", "H 2.26 -0.29 5.01", "H 1.44 -1.86 5.01", "C 2.57 -4.34 2.26", "O 2.38 -3.33 1.29", "H 1.81 -5.12 2.14", "H 2.48 -3.91 3.27", "H 3.55 -4.79 2.15", "C -0.42 -0.05 2.26", "O 0.55 -0.37 1.28", "H -1.31 -0.69 2.12", "H -0.02 -0.20 3.26", "H -0.72 0.99 2.14"], "nearest_atoms_of_the_slab": ["H 0.00 0.00 0.00", "H 2.33 -4.00 0.00", "H 4.62 0.02 0.00", "O 2.32 -1.32 -0.86", "O -0.26 0.17 -0.99", "O 2.31 -4.30 -0.98", "O 4.90 0.17 -0.98", "O -0.25 -2.81 -1.03", "O 4.89 -2.80 -1.04", "O 2.31 1.65 -1.03", "Ti 0.61 -1.37 -2.09", "Ti 3.22 -2.78 -2.09", "Ti 3.13 0.19 -2.09", "O -2.85 -1.33 -1.04", "O 4.91 -5.80 -1.04", "O 4.90 3.16 -1.04", "O 2.32 -7.30 -1.04"]}}, "as_the_other_functionals_relaxed_it": {"rev-vdW-DF2": {"lattice_longer_by_percent": 0.1, "bond_from_its_Hf_to_O_ang": 2.19}, "vdW-DF2": {"lattice_longer_by_percent": 2.5, "bond_from_its_Hf_to_O_ang": 2.28}}, "orbital_levels_from_the_vacuum_eV": {"about": "An empty level within 1.2 eV of the vacuum is left out.", "r²SCAN+rVV10": {"free_adsorbate": {"highest_filled": -6.27}}}, "runs_below": "They are those on the slab with its adsorbate, and any that ran out of memory. The references' had like inputs, and are left out with their warnings. The first steps were stopped after six on purpose, which the DFT code can call a failure.", "run_times": ["run in the DFT code that needed more memory: 59 s on 8 vCPUs (AMD EPYC).", "relaxations with a learned potential, and not DFT (133 atoms): 65 s on one shared H100.", "search for poses with the learned potential PET-MAD-S 1.6.0 and D3 (133 atoms): 1,918 s on 16 vCPUs (AMD EPYC).", "r²SCAN+rVV10 first steps from several poses in the DFT code, 3 runs (133 atoms): 433 to 1,611 s each on 8 vCPUs (AMD EPYC, Intel Xeon).", "r²SCAN+rVV10 relaxation, 5 runs (133 atoms): 596 to 858 s each on 8 vCPUs (AMD EPYC).", "r²SCAN+rVV10 single point, 4 runs (133 atoms): 237 to 368 s each on 16 vCPUs (AMD EPYC).", "rev-vdW-DF2 relaxation (133 atoms): 627 s on 8 vCPUs (AMD EPYC).", "rev-vdW-DF2 single point (133 atoms): 80 s on 16 vCPUs (AMD EPYC).", "vdW-DF2 relaxation (133 atoms): 859 s on 8 vCPUs (AMD EPYC).", "vdW-DF2 single point (133 atoms): 136 s on 16 vCPUs (AMD EPYC)."]}